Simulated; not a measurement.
{"formula": "Ba8ZrTi7O24", "space_group": "I4mm", "property": "surface energy and band edges", "of": {"face": "(1 1 0)", "terminations": ["half a plane of O, with Ba4Ti4O4 at 1.39 Å beneath it as cut", "half a plane of O, with Ba4ZrTi3O4 at 1.41 Å beneath it as cut"]}, "method": {"name": "r²SCAN on a slab, with HSE06 for the band edges that are marked so", "program": "dft", "known_error": "In our tests on ten faces, ionisation energies were on average 0.4 eV off in HSE06 and 0.8 in r²SCAN, and up to 1.1 and 1.7 too low (MgO), and seven faces' affinities 0.3 and 0.4 eV off on average, and up to 0.9 and 1.2; the surface energy is untested."}, "notes": ["Those differ slightly, which adds to the error of any difference between the runs, and can by itself fail a check.", "The band edges are the crystal's own, and leave out the face's states in the gap, which either side may hold.", "The cut leaves half of one plane on each side, and a face that ends in a whole plane can have very different values.", "The cut breaks 25.8 Ba–O (2.78 to 2.97 Å), 6.4 Ti–O (2.01 to 2.02 Å) and 2.1 Zr–O (2.08 Å) bonds per nm², for the two new faces together.", "The slab's two sides differ, so its energy and stress are their means, and any pair of numbers is in the order of the terminations.", "The slab is bare and stoichiometric. A learned potential (PET-OMat) chose its cut and starting positions, from which r²SCAN relaxed it, with its middle held. A reconstruction may have been missed.", "The remaining notes are on the crystal's structure and ground state.", "The gap in r²SCAN is typically 20 to 30% too narrow, by our tests."], "caution": "Some of these results are doubtful; see the notes after them.", "structure": {"cell": {"a": 8.01, "c": 16.438}, "sites": [["Ba", "8c", 0.2455, 0.2455, 0], ["Ba", "8c", 0.2481, 0.2481, 0.2528], ["Zr", "2a", 0, 0, 0.6266], ["Ti", "2a", 0, 0, 0.1312], ["Ti", "2a", 0, 0, 0.3795], ["Ti", "2a", 0, 0, 0.8773], ["Ti", "4b", 0, 0.5, 0.1321], ["Ti", "4b", 0, 0.5, 0.381], ["O", "2a", 0, 0, 0.2433], ["O", "2a", 0, 0, 0.4918], ["O", "2a", 0, 0, 0.7503], ["O", "2a", 0, 0, 0.9914], ["O", "4b", 0, 0.5, 0.2431], ["O", "4b", 0, 0.5, 0.4911], ["O", "8d", 0.2487, 0, 0.1222], ["O", "8d", 0.2489, 0, 0.3712], ["O", "8d", 0.2512, 0, 0.8719], ["O", "8d", 0.2592, 0, 0.6199]], "relaxed_in": "r²SCAN", "starting_structure": "an ordered model of a disordered alloy, made by putting other elements into a structure from the Materials Project or the Crystallography Open Database and relaxing it with the learned potential PET-OMat", "slab": {"atoms": 120, "thickness_A": 17.0, "surface_cell": {"a": 9.98, "b": 9.98, "gamma": 110.9}}}, "values": {"mean_surface_energy_J_per_m2": 1.28, "ionisation_energy_eV": [5.24, 6.23], "electron_affinity_eV": [2.99, 3.98], "ionisation_energy_hse06_eV": [5.95, 6.97], "electron_affinity_hse06_eV": [2.61, 3.63], "filled_surface_states_above_valence_top_eV": 0.21, "mean_tensile_surface_stress_averaged_over_directions_N_per_m": -0.2, "outer_atoms_move_out_from_slab_middle_A": [{"O": -0.09}, {"O": {"least": -0.26, "greatest": -0.14}}]}, "ground_state": {"method": "r²SCAN", "program": "dft", "energy_above_hull_meV_per_atom": 5, "magnetic_order": "none"}, "notes_on_the_results": {"notes": ["Relaxing moves Ba atoms by up to 1.5 Å, so the values are of a face that has rearranged, and may no longer end as it was cut."]}, "run_times": {"this_property": ["The learned potential PET-OMat, first guess at the structure, which DFT may not use (40 atoms): 14 s on 4 vCPUs (AMD EPYC).", "The learned potential PET-OMat, screening and relaxations of candidate slabs, 6 runs: from 76 s (at most 128 atoms, 1 face) to 8.7 min (at most 200 atoms, 5 faces) on 16 vCPUs, summing to 23 min.", "r²SCAN single point, 20 runs: from 22 s (120 atoms, 2 k-points, cell with vacuum) to 7.6 min (200 atoms, 9 k-points, cell with vacuum) on 16 vCPUs (AMD EPYC), summing to 62 min.", "r²SCAN single point, 6 runs (40 atoms): from 24 s (3×3×3 k-mesh) to 76 s (54 k-points) on 4 vCPUs (AMD EPYC), summing to 4.6 min.", "r²SCAN single point, 2 runs (200 atoms, 28 k-points, cell with vacuum): 14 to 16 min each on 32 vCPUs (AMD EPYC).", "r²SCAN relaxation in a fixed cell, 4 runs (cell with vacuum): from 39 s (80 atoms, 4 k-points, 6 steps) to 2.5 min (200 atoms, 2 k-points, 8 steps) on 16 vCPUs, summing to 6.7 min.", "r²SCAN single point with band energies, 2 runs (cell with vacuum): 2.7 min (120 atoms, 9 k-points, bands at 10 k-points) and 8.9 min (200 atoms, 6 k-points, bands at 14 k-points) on 16 vCPUs (AMD EPYC).", "r²SCAN single point with band energies (40 atoms, 16 k-points, bands at 1 k-point): 33 s on 4 vCPUs (Intel Xeon).", "HSE06 single point (40 atoms, 16 k-points): 31 s on 16 vCPUs (AMD EPYC).", "HSE06 single point (120 atoms, 2 k-points, cell with vacuum): 54 min on 32 vCPUs (Intel Xeon).", "HSE06 single point (80 atoms, 4 k-points, cell with vacuum): 63 min on 16 vCPUs (AMD EPYC).", "r²SCAN single point, 4 runs (120 atoms, cell with vacuum): from 3.1 min (9 k-points) to 12 min (49 k-points) on 16 vCPUs, summing to 31 min.", "Together these used 98 vCPU-hours.", "These runs were for 9 cuts of its faces together."]}}